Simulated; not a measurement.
{"material": "amorphous TiO₂", "defect": "Ti vacancy", "method": "These results are calculated by density functional theory, in the hybrid HSE06 unless a key names another functional. The film is modelled by 6 periodic cells, with no surface, which were chosen from 8 for a low energy and a wide gap. First the learned potential PET-MAD-S 1.6 quenched them from the melt at about 50 K/ps, with springs to keep hot anions from pairing. r²SCAN then aged each by keeping whichever of over 100 local disturbances lowered it, and r²SCAN+rVV10 relaxed it to zero stress. Plain r²SCAN then relaxed its atoms once more. Each site is a random Ti atom of a cell. The film only relaxes about the defect, and isn't melted or annealed with it. The search can move the defect by a bond or more, and to another place at each charge. Our plane-wave PAW DFT code relaxed each charge at fixed volume and spin, first in r²SCAN (500 eV) from distorted starts and from the neighbouring charges' structures, and then in HSE06 (450 eV) from the best of those, at Γ. Spin–orbit coupling and zero-point motion are left out. Charged cells have Kumagai and Oba's correction, and vertical levels that of Gake et al., both in our own code, with the film's dielectric constants from perturbation theory in r²SCAN, at Γ in one to three of its cells.", "known_error": "In our tests, mostly on vacancies, H and main-group guests in oxides and nitrides, a site's thermodynamic level in HSE06 moved by 0.05 eV in VASP at the same structures (root mean square), by 0.2 in a cell four times as large, and by 0.2 with 60% more starts, which moved a mean of six sites by 0.1. Most hardly moved, and a few by 1 eV or more. Those starts moved HSE06's vertical levels by 0.4 eV, and formation energies in both HSE06 and r²SCAN by 0.2, apart from two sites in Si₃N₄. Where we compared them, HSE06's gaps of such cells lay from about 1.5 eV under measured ones (SiO₂ and AlN) to about 1 over (Nb₂O₅), so whether a level near an edge is in a real film's gap isn't settled.", "check_against_measurements": "In HSE06, eleven vertical levels in amorphous oxides were 0.9 eV from measured absorption, photoemission and detrapping energies (root mean square), which misses our bar of 0.6, though an absorption also has the attraction that these leave out. The error in a change was 1.2 eV, against 2.1 for predicting none. HSE06's thermodynamic levels in two silicate glasses failed against redox potentials in melts: under 80% of pairs were in order, and changes were worse than predicting none. A melt compensates each charge and these cells don't, and the errors follow the defect's charge, by about 1 eV for each unit.", "definitions": "A level is the Fermi level at which two relaxed charges are equal in energy, whatever barrier lies between them. A vertical level keeps the atoms of its first charge, and has no attraction between electron and hole. Each method's edges are its own highest filled and lowest empty levels of the same cell with nothing added. They can be tail states, and they and the film's own traps can lie on the miscoordinated atoms that a fast quench leaves. U is the level at which a charge gains an electron less that at which it loses one. It is given only at sites where every carrier is on or beside the defect, so its mean needn't be the difference of the mean levels. A carrier counts as spread if under about half of it lies in a sphere of 15 atoms' volume. So small a cell can't hold a shallow, hydrogen-like state. A state with no unpaired electron is spin-restricted. Each method has its own state of each charge, which is the lowest that it found, except that one with a spread carrier has to be 0.7 eV lower to count, and one with a carrier trapped elsewhere 0.5 eV. Charges that weren't tried can be lower, as the film itself can trap further carriers. A bond is any contact within 0.45 Å of the covalent radii's sum that no third atom bridges at over 80°. Formation energies have the Fermi level at the method's own valence edge, and exchange atoms with ω-Ti. They leave out what the glass itself gained, where undoing the defect shows a gain. An atom's spin or share is that in its Voronoi cell.", "charges_tried": ["−2", "−3", "−4"], "site": "1 of 6", "place_angstrom": [4.73, 5.55, 1.94], "bonds_of_the_Ti_that_was_there_in_r2scan": "O at 1.77, O at 1.90, O at 1.95, O at 1.97, O at 1.98 Å", "the_host_cells_atoms_by_number_of_bonds_in_r2scan": {"O": {"2": 14, "3": 55, "4": 3}, "Ti": {"4": 1, "5": 11, "6": 22, "7": 2}}, "structure_before_relaxing_made_from_the_r2scan_host": {"lattice_angstrom": [[10.664, 0.099, 0.021], [0.099, 10.546, 0.112], [0.021, 0.118, 11.075]], "positions_angstrom": {"O1": [8.8, 3.4, 10.56], "O2": [9.72, 7.33, 10.16], "O3": [4.75, 6.49, 8.78], "O4": [3.1, 1.81, 10.62], "O5": [5.94, 9.86, 2.09], "O6": [5.13, 2.06, 8.07], "O7": [6.82, 10.5, 8.27], "O8": [3.29, 4.92, 2.75], "O9": [7.16, 10.32, 5.16], "O10": [10.29, 5.09, 1.02], "O11": [1.79, 2.48, 8.04], "O12": [2.86, 7.14, 7.31], "O13": [4.77, 0.85, 5.67], "O14": [10.26, 10.37, 5.11], "O15": [7.7, 7.9, 4.35], "O16": [4.46, 7.49, 2.28], "O17": [3.17, 9.18, 0.49], "O18": [6.52, 1.99, 11.0], "O19": [8.03, 10.03, 11.21], "O20": [10.56, 7.24, 7.83], "O21": [1.97, 7.42, 9.89], "O22": [2.68, 9.36, 2.98], "O23": [3.44, 0.05, 8.22], "O24": [3.84, 6.53, 4.94], "O25": [1.55, 10.35, 9.68], "O26": [4.18, 1.03, 3.21], "O27": [5.15, 9.0, 4.48], "O28": [8.65, 10.0, 3.05], "O29": [1.54, 6.83, 1.8], "O30": [9.84, 3.79, 7.91], "O31": [1.67, 1.27, 3.7], "O32": [7.6, 3.96, 4.65], "O33": [9.68, 2.14, 3.57], "O34": [9.09, 7.87, 1.73], "O35": [2.23, 4.7, 11.14], "O36": [9.08, 6.11, 3.54], "O37": [8.79, 5.57, 6.03], "O38": [9.51, 9.46, 8.94], "O39": [1.17, 9.17, 7.6], "O40": [0.3, 9.16, 2.86], "O41": [4.83, 3.27, 4.34], "O42": [8.1, 3.45, 1.87], "O43": [4.47, 4.78, 6.66], "O44": [0.3, 9.07, 0.34], "O45": [8.47, 1.62, 6.17], "O46": [6.2, 7.94, 11.08], "O47": [2.41, 3.32, 5.16], "O48": [3.74, 4.14, 9.2], "O49": [6.92, 1.63, 3.42], "O50": [5.19, 10.28, 10.47], "O51": [0.47, 2.68, 10.43], "O52": [5.61, 3.86, 1.54], "O53": [7.49, 5.64, 0.33], "O54": [6.21, 4.44, 9.73], "O55": [10.56, 7.53, 4.98], "O56": [2.18, 8.62, 5.2], "O57": [6.32, 6.72, 5.97], "O58": [9.71, 1.13, 1.04], "O59": [5.24, 8.75, 7.02], "O60": [1.5, 4.92, 8.7], "O61": [6.12, 5.5, 3.34], "O62": [4.41, 6.05, 11.19], "O63": [0.78, 4.79, 3.56], "O64": [0.85, 3.05, 1.94], "O65": [8.29, 8.88, 6.92], "O66": [8.31, 1.38, 9.09], "O67": [10.45, 3.67, 5.52], "O68": [1.2, 5.61, 6.14], "O69": [10.38, 1.09, 7.86], "O70": [7.39, 6.85, 8.74], "O71": [2.15, 0.57, 5.9], "O72": [7.06, 3.81, 7.34], "Ti73": [9.82, 2.92, 1.1], "Ti74": [3.1, 5.91, 9.79], "Ti75": [6.64, 3.42, 3.13], "Ti76": [5.33, 3.8, 8.12], "Ti77": [3.32, 10.65, 10.24], "Ti78": [8.93, 7.76, 8.34], "Ti79": [7.44, 5.97, 4.61], "Ti80": [0.98, 4.05, 7.27], "Ti81": [3.41, 1.68, 4.71], "Ti82": [3.72, 8.1, 3.95], "Ti83": [9.38, 8.11, 3.58], "Ti84": [5.81, 10.7, 3.7], "Ti85": [1.64, 8.59, 1.57], "Ti86": [0.62, 2.85, 3.87], "Ti87": [0.65, 8.61, 9.5], "Ti88": [4.6, 6.89, 6.95], "Ti89": [1.29, 10.05, 4.34], "Ti90": [9.83, 2.5, 9.2], "Ti91": [6.24, 6.41, 10.04], "Ti92": [1.54, 0.41, 7.6], "Ti93": [1.39, 4.95, 1.73], "Ti94": [1.28, 7.54, 6.52], "Ti95": [9.12, 6.42, 0.58], "Ti96": [3.77, 4.58, 4.9], "Ti97": [5.05, 0.29, 7.38], "Ti98": [10.35, 5.62, 4.93], "Ti99": [9.4, 9.91, 1.3], "Ti100": [5.06, 8.83, 0.93], "Ti101": [8.68, 0.77, 4.37], "Ti102": [2.23, 3.2, 9.84], "Ti103": [8.46, 3.6, 6.33], "Ti104": [6.75, 8.65, 5.86], "Ti105": [7.0, 3.58, 0.18], "Ti106": [6.84, 0.49, 10.09], "Ti107": [8.76, 10.77, 7.73]}}, "gap_in_hse06_ev": 4.27, "gap_in_r2scan_ev": 3.01, "levels": [{"charges": "−2/−3", "above_valence_edge_in_hse06_ev": 2.76, "below_conduction_edge_in_hse06_ev": 1.51, "above_valence_edge_in_r2scan_ev": 1.74}, {"charges": "−3/−4", "above_valence_edge_in_hse06_ev": 0.95, "below_conduction_edge_in_hse06_ev": 3.32, "above_valence_edge_in_r2scan_ev": 0.25}, {"charges": "−2/−4", "above_valence_edge_in_hse06_ev": 1.85, "below_conduction_edge_in_hse06_ev": 2.42, "above_valence_edge_in_r2scan_ev": 1.0}], "vertical_levels": [{"from_charge": "−3", "to_charge": "−4", "above_valence_edge_in_hse06_ev": 2.65, "below_conduction_edge_in_hse06_ev": 1.62}], "u_by_charge_in_hse06_ev": {"−3": -1.81}, "states_in_hse06": [{"charge": "−2", "unpaired_electrons": 0, "carriers": "on or beside the defect", "lowest_of_the_charges_tried_at_fermi_levels": "below 1.85 eV", "formation_energy_in_r2scan_ev": 13.8, "correction_included_in_hse06_ev": 0.61, "new_bonds_between_anions": ["O35–O62 at 1.43 Å"], "other_minima": [{"uncorrected_energy_over_this_in_hse06_ev": 0.95, "unpaired_electrons": 0}], "unpaired_electrons_tried_in_either_method": [0, 2], "starts": {"HSE06": 2, "r²SCAN": 28}, "largest_force_ev_per_angstrom": 0.012, "relaxed_positions_of_atoms_that_moved_over_0.15_angstrom": {"O1": [8.88, 3.48, 10.42], "O5": [5.95, 9.72, 2.0], "O6": [5.34, 1.98, 8.53], "O8": [3.09, 4.81, 2.81], "O10": [10.44, 5.13, 0.85], "O11": [1.89, 2.44, 7.85], "O12": [2.8, 6.9, 7.45], "O13": [4.64, 1.18, 6.06], "O16": [4.19, 7.64, 2.32], "O17": [3.07, 9.3, 0.55], "O18": [6.7, 2.02, 11.1], "O20": [10.41, 7.19, 7.57], "O21": [1.83, 7.48, 9.82], "O22": [2.58, 9.42, 3.11], "O26": [4.23, 0.8, 3.46], "O30": [9.92, 3.74, 7.74], "O35": [2.37, 4.89, 11.01], "O36": [8.88, 6.07, 3.53], "O41": [4.75, 3.07, 4.24], "O42": [8.42, 3.49, 1.77], "O43": [4.62, 4.67, 6.64], "O46": [5.71, 7.63, 11.04], "O48": [3.74, 4.13, 9.03], "O51": [0.56, 2.76, 10.27], "O52": [5.88, 3.81, 1.68], "O53": [7.63, 5.68, 0.23], "O55": [10.46, 7.49, 4.84], "O57": [6.29, 6.79, 6.11], "O59": [5.29, 9.03, 7.05], "O60": [1.47, 4.82, 8.5], "O61": [5.79, 5.28, 3.89], "O62": [3.52, 5.74, 11.0], "O63": [0.6, 4.83, 3.46], "Ti73": [9.94, 3.03, 0.92], "Ti74": [2.83, 6.01, 9.25], "Ti75": [6.36, 3.37, 3.34], "Ti76": [5.43, 3.68, 8.28], "Ti80": [1.05, 3.92, 6.91], "Ti83": [9.23, 8.1, 3.54], "Ti84": [5.94, 10.58, 3.57], "Ti87": [0.63, 8.77, 9.62], "Ti88": [4.6, 6.42, 6.83], "Ti93": [1.5, 5.04, 1.81], "Ti96": [3.89, 4.71, 4.36], "Ti98": [10.23, 5.65, 4.84], "Ti100": [4.89, 8.72, 0.97], "Ti102": [2.29, 3.18, 9.54], "Ti105": [7.13, 3.63, 0.37]}}, {"charge": "−3", "unpaired_electrons": 1, "carriers": "on or beside the defect", "formation_energy_in_r2scan_ev": 15.55, "correction_included_in_hse06_ev": 0.96, "atoms_with_most_spin": [{"atom": "O52", "spin": 0.89, "from_where_the_vacancy_was_made_angstrom": 2.0, "bonds": "Ti at 2.00, Ti at 2.00 Å"}], "other_minima": [{"uncorrected_energy_over_this_in_hse06_ev": -0.13, "unpaired_electrons": 1, "carriers": "some trapped elsewhere in the film"}, {"uncorrected_energy_over_this_in_hse06_ev": 0.14, "unpaired_electrons": 1}, {"uncorrected_energy_over_this_in_hse06_ev": 1.06, "unpaired_electrons": 1, "carriers": "some trapped elsewhere in the film"}], "unpaired_electrons_tried_in_either_method": [1], "starts": {"HSE06": 5, "r²SCAN": 14}, "largest_force_ev_per_angstrom": 0.021, "relaxed_positions_of_atoms_that_moved_over_0.15_angstrom": {"O3": [5.03, 6.22, 8.4], "O5": [5.88, 9.66, 1.9], "O6": [5.23, 2.13, 8.44], "O7": [6.88, 10.64, 8.41], "O8": [3.15, 4.76, 2.62], "O12": [2.9, 6.92, 7.47], "O13": [4.67, 1.2, 5.99], "O16": [4.34, 7.55, 2.21], "O18": [6.54, 2.07, 11.12], "O20": [10.42, 7.26, 7.59], "O21": [1.84, 7.51, 9.81], "O23": [3.39, 0.2, 8.28], "O24": [3.74, 6.39, 4.82], "O26": [4.28, 0.71, 3.37], "O27": [5.2, 8.87, 4.42], "O32": [7.7, 3.8, 4.65], "O33": [9.77, 2.04, 3.72], "O41": [4.92, 2.99, 4.06], "O43": [4.56, 4.52, 6.47], "O46": [6.39, 7.96, 11.01], "O47": [2.55, 3.29, 4.77], "O48": [3.67, 4.29, 9.07], "O49": [6.98, 1.51, 3.26], "O59": [5.32, 9.14, 7.04], "O60": [1.35, 4.96, 8.73], "O61": [5.98, 5.23, 3.66], "O62": [4.28, 6.79, 10.59], "O65": [8.19, 8.98, 7.0], "O66": [8.41, 1.38, 9.23], "Ti74": [3.16, 6.18, 9.34], "Ti75": [6.63, 3.29, 3.24], "Ti82": [3.77, 8.0, 3.82], "Ti84": [5.98, 10.48, 3.48], "Ti87": [0.64, 8.75, 9.6], "Ti88": [4.56, 6.28, 6.63], "Ti96": [3.97, 4.57, 4.13], "Ti100": [4.98, 8.57, 0.76], "Ti102": [2.23, 3.39, 9.86], "Ti105": [7.15, 3.66, 0.2]}}, {"charge": "−4", "unpaired_electrons": 0, "lowest_of_the_charges_tried_at_fermi_levels": "above 1.85 eV", "formation_energy_in_r2scan_ev": 15.8, "correction_included_in_hse06_ev": 1.35, "unpaired_electrons_tried_in_either_method": [0, 2], "starts": {"HSE06": 2, "r²SCAN": 11}, "largest_force_ev_per_angstrom": 0.032, "relaxed_positions_of_atoms_that_moved_over_0.15_angstrom": {"O3": [5.03, 6.2, 8.41], "O5": [5.87, 9.68, 1.89], "O6": [5.19, 2.14, 8.39], "O7": [6.87, 10.65, 8.36], "O8": [3.15, 4.77, 2.64], "O12": [2.9, 6.93, 7.49], "O13": [4.64, 1.17, 5.97], "O16": [4.33, 7.55, 2.22], "O20": [10.42, 7.25, 7.59], "O21": [1.84, 7.5, 9.82], "O23": [3.39, 0.2, 8.27], "O24": [3.71, 6.42, 4.85], "O26": [4.27, 0.72, 3.35], "O32": [7.71, 3.83, 4.64], "O33": [9.77, 2.05, 3.71], "O41": [4.87, 3.0, 4.09], "O43": [4.53, 4.54, 6.47], "O46": [6.4, 7.93, 11.05], "O47": [2.51, 3.29, 4.79], "O48": [3.65, 4.29, 9.06], "O49": [6.98, 1.53, 3.29], "O52": [5.78, 3.76, 1.6], "O54": [6.13, 4.44, 9.86], "O59": [5.29, 9.12, 7.03], "O60": [1.33, 4.95, 8.72], "O61": [5.92, 5.25, 3.78], "O62": [4.28, 6.79, 10.59], "O66": [8.42, 1.33, 9.21], "Ti74": [3.15, 6.17, 9.36], "Ti82": [3.76, 8.02, 3.83], "Ti84": [5.98, 10.51, 3.47], "Ti87": [0.63, 8.74, 9.59], "Ti88": [4.56, 6.3, 6.64], "Ti96": [3.95, 4.59, 4.18], "Ti100": [4.98, 8.57, 0.77], "Ti102": [2.22, 3.38, 9.84]}}]}